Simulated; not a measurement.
{"formula": "AgXeF9", "space_group": "I4/m", "property": "refractive index and optical absorption", "method": {"name": "r²SCAN+rVV10 by independent particles, moved to HSE06's gap, without excitons, local fields, phonons or spin–orbit coupling", "program": "dft", "known_error": "In our tests on three crystals of molecules or rare-gas atoms the refractive index was 6 to 9% too high, partly because their relaxed cells are denser than the measured ones."}, "notes": ["If p, d or f levels of Xe form a band edge, spin–orbit coupling mixes them, which can brighten a weak or forbidden transition, though not one that parity forbids, and can shrink the spread between polarisations.", "If this gap lies between the filled and the empty d levels of Ag, excitations within that shell can absorb light far below it.", "The onsets rest on HSE06's gap, which is too narrow in such crystals, and leave out excitons, which lower a real edge and so take back much of that error, or reverse it. In our two tests, that gap lay 0.3 and 0.4 eV above the measured edge of absorption.", "Coordinates of k are in the reciprocal axes of the conventional cell.", "The remaining notes are on the crystal's structure and ground state.", "r²SCAN+rVV10 puts Cu's and Ag's filled d levels too high, so such a compound's gap is typically 1 to 2 eV too narrow, and can close."], "values": {"refractive_index_at_long_wavelengths": 1.75, "electronic_permittivity": 3.08, "refractive_index_at_589_nm": 1.8, "refractive_index_at_589_nm_by_polarisation": {"across c": 1.79, "along c": 1.82}, "birefringence_at_long_wavelengths": 0.021, "birefringence_at_589_nm": 0.03, "abbe_number": 24, "onset_of_direct_absorption_at_1_per_μm_eV": 4.05, "onset_above_band_gap_eV": 0.48, "onset_of_direct_absorption_at_10_per_μm_eV": 4.93, "direct_absorption_at_589_nm_per_μm": 0, "efficiency_of_an_ideal_solar_cell_0.5_μm_thick_by_direct_absorption_percent": 0.2}, "structure": {"cell": {"a": 5.499, "c": 20.096}, "sites": [["Ag", "4c", 0, 0.5, 0], ["Xe", "4e", 0, 0, 0.1545], ["F", "4e", 0, 0, 0.2467], ["F", "16i", 0.137, 0.3035, 0.1743], ["F", "16i", 0.1616, 0.6963, 0.0657]], "relaxed_in": "r²SCAN+rVV10", "starting_structure": "a calculated one from the Materials Project"}, "ground_state": {"method": "r²SCAN+rVV10", "program": "dft", "energy_above_hull_meV_per_atom": 0, "magnetic_order": "none"}, "notes_on_the_results": {"notes": ["Every transition is moved up by 1.58 eV, which makes the least direct gap 3.61 eV, as in HSE06. The band gap in HSE06 is 3.57 eV, and without phonons nothing is absorbed between the two.", "The transition across r²SCAN+rVV10's least direct gap, at the zone-boundary point k = (0, 0, 1), is forbidden or nearly so: its Kane energy 2|p|²/m is under 0.01 eV. The first transition at that point whose mean Kane energy is 1 eV or more lies 1.93 eV higher.", "Direct absorption that is under 1 per μm, but can still matter in a thick piece, begins at the least direct gap of 3.61 eV.", "Some polarisation reaches 1 per μm at 3.81 eV, and at 4.07 eV all of them do, a spread of 0.26 eV. By axis, it is first reached at 4.07 eV across c and 3.81 eV along c.", "Up to 11 eV, the mean ε₂, smoothed by 0.1 eV, has 7 peaks, of which the lowest in energy and the most prominent are 0.36 at 4.3 eV, 7.1 at 5.9 eV, 3.2 at 7.7 eV and 4.0 at 10.5 eV."]}, "run_times": {"this_property": ["HSE06 single point with band energies (22 atoms, 75 k-points, bands at 4 k-points): 41 s on 16 vCPUs (AMD EPYC).", "r²SCAN+rVV10 single point with independent-particle optics (22 atoms, 75 k-points, 156 bands, k·p interpolation between the k-points): 53 s on 4 vCPUs (AMD EPYC).", "r²SCAN+rVV10 single point with independent-particle optics (22 atoms, 75 k-points, 1 k-point for the optics, 32 empty bands): 40 s on 4 vCPUs (AMD EPYC).", "Together these used 17 vCPU-minutes."]}}